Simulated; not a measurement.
{"series": "Core levels after adsorption of AsH3 on monoclinic ZrO₂(-111)", "what_changes": "how the surface is ended", "about": "These values are gathered from the members' own records, and the series may have further members that aren't given here. A pair of members is compared in the methods that have both. The methods disagree on it if two put it in opposite orders, each by more than any stated margin, and it's otherwise too close to tell if one is within that margin. Signs are counted likewise. A percentage is null where the mean size is within the margin. Agreement between methods doesn't show that they're right.", "quantities": [{"quantity": "As 3d5/2 binding energy from the clean face's vacuum level, in eV", "methods_and_checks": ["Plane-wave PAW DFT in VASP 6.6.1, as the difference of total energies with and without a core hole, corrected on a surface for the hole's periodic images. Each functional takes the same structure, which r²SCAN+rVV10 in our DFT code relaxed, mostly from a learned potential's proposal. Each element's binding energies are tied to one measured line, so the functionals' agreement on their size shows little, and it's their changes between members that test them. The runs have a frozen core, and on our test molecules r²SCAN's 2p shifts of Al, Si, P and S were on average 6 to 7% larger than all-electron PySCF's, by up to 0.6 eV, and some metals' were off by as large a share or more. A small shift whose initial- and final-state parts nearly cancel can be off by a larger one. A member with unlike atoms of an element gives the sort that its note names. Unless the quantity names an element, that atom can be of another element from one member to the next, as the one that binds comes first. Outside metals each face has its own zero, its vacuum level, so a change of binding energy between faces includes that of their potentials, and spectra wouldn't show it as it stands. Members can differ in their site and coverage, and their own records have the known errors."], "members": [{"member": "bare monoclinic ZrO₂(-111)", "note": "3d5/2 of As in AsH3, bonded to 3 H, and to Zr of the surface; its sort is unchecked against measurements", "r²SCAN": 48.41, "HSE06": 48.47, "PBEsol": 48.3}, {"member": "hydroxylated monoclinic ZrO₂(-111), with 4.5 bridging OH per nm²", "note": "3d5/2 of As in AsH3, bonded to 3 H, and to Zr of the surface; its sort is unchecked against measurements", "r²SCAN": 47.99, "HSE06": 48.05, "PBEsol": 47.88}], "agreement": {"margin": 0.1, "all methods": {"on_each_member's_sign": {"agree": 2, "disagree": 0}, "on_each_pair's_order": {"agree": 1, "disagree": 0}}, "HSE06 against r²SCAN": {"on_each_member's_sign": {"agree": 2, "disagree": 0}, "on_each_pair's_order": {"agree": 1, "disagree": 0}, "mean_difference": 0.06, "mean_absolute_difference_as_percent_of_the_mean_size": 0.1, "mean_absolute_difference_in_changes_between_members_as_percent_of_their_mean_size": 0.0}, "PBEsol against r²SCAN": {"on_each_member's_sign": {"agree": 2, "disagree": 0}, "on_each_pair's_order": {"agree": 1, "disagree": 0}, "mean_difference": -0.11, "mean_absolute_difference_as_percent_of_the_mean_size": 0.2, "mean_absolute_difference_in_changes_between_members_as_percent_of_their_mean_size": 0.0}}}, {"quantity": "shift from free AsH3's As bonded to 3 H, in eV", "methods_and_checks": ["Plane-wave PAW DFT in VASP 6.6.1, as the difference of total energies with and without a core hole, corrected on a surface for the hole's periodic images. Each functional takes the same structure, which r²SCAN+rVV10 in our DFT code relaxed, mostly from a learned potential's proposal. Each element's binding energies are tied to one measured line, so the functionals' agreement on their size shows little, and it's their changes between members that test them. The runs have a frozen core, and on our test molecules r²SCAN's 2p shifts of Al, Si, P and S were on average 6 to 7% larger than all-electron PySCF's, by up to 0.6 eV, and some metals' were off by as large a share or more. A small shift whose initial- and final-state parts nearly cancel can be off by a larger one. A member with unlike atoms of an element gives the sort that its note names. Unless the quantity names an element, that atom can be of another element from one member to the next, as the one that binds comes first. Outside metals each face has its own zero, its vacuum level, so a change of binding energy between faces includes that of their potentials, and spectra wouldn't show it as it stands. Members can differ in their site and coverage, and their own records have the known errors."], "members": [{"member": "bare monoclinic ZrO₂(-111)", "note": "3d5/2 of As in AsH3, bonded to 3 H, and to Zr of the surface; counted from free AsH3's As bonded to 3 H; its sort is unchecked against measurements", "r²SCAN": -0.54, "HSE06": -0.48, "PBEsol": -0.6}, {"member": "hydroxylated monoclinic ZrO₂(-111), with 4.5 bridging OH per nm²", "note": "3d5/2 of As in AsH3, bonded to 3 H, and to Zr of the surface; counted from free AsH3's As bonded to 3 H; its sort is unchecked against measurements", "r²SCAN": -0.95, "HSE06": -0.9, "PBEsol": -1.02}], "agreement": {"margin": 0.1, "all methods": {"on_each_member's_sign": {"agree": 2, "disagree": 0}, "on_each_pair's_order": {"agree": 1, "disagree": 0}}, "HSE06 against r²SCAN": {"on_each_member's_sign": {"agree": 2, "disagree": 0}, "on_each_pair's_order": {"agree": 1, "disagree": 0}, "mean_difference": 0.055, "mean_absolute_difference_as_percent_of_the_mean_size": 7.4, "mean_absolute_difference_in_changes_between_members_as_percent_of_their_mean_size": 2.4}, "PBEsol against r²SCAN": {"on_each_member's_sign": {"agree": 2, "disagree": 0}, "on_each_pair's_order": {"agree": 1, "disagree": 0}, "mean_difference": -0.065, "mean_absolute_difference_as_percent_of_the_mean_size": 8.7, "mean_absolute_difference_in_changes_between_members_as_percent_of_their_mean_size": 2.4}}}, {"quantity": "shift from the substrate's own line, of a surface atom that the species has changed, in eV", "methods_and_checks": ["Plane-wave PAW DFT in VASP 6.6.1, as the difference of total energies with and without a core hole, corrected on a surface for the hole's periodic images. Each functional takes the same structure, which r²SCAN+rVV10 in our DFT code relaxed, mostly from a learned potential's proposal. Each element's binding energies are tied to one measured line, so the functionals' agreement on their size shows little, and it's their changes between members that test them. The runs have a frozen core, and on our test molecules r²SCAN's 2p shifts of Al, Si, P and S were on average 6 to 7% larger than all-electron PySCF's, by up to 0.6 eV, and some metals' were off by as large a share or more. A small shift whose initial- and final-state parts nearly cancel can be off by a larger one. A member with unlike atoms of an element gives the sort that its note names. Unless the quantity names an element, that atom can be of another element from one member to the next, as the one that binds comes first. Outside metals each face has its own zero, its vacuum level, so a change of binding energy between faces includes that of their potentials, and spectra wouldn't show it as it stands. Members can differ in their site and coverage, and their own records have the known errors."], "members": [{"member": "bare monoclinic ZrO₂(-111)", "note": "3d5/2 of surface Zr bonded to 6 O, and to As of the species; its sort is unchecked against measurements", "r²SCAN": 0.13, "HSE06": 0.13, "PBEsol": 0.11}, {"member": "hydroxylated monoclinic ZrO₂(-111), with 4.5 bridging OH per nm²", "note": "3d5/2 of surface Zr bonded to 6 O, and to As of the species; its sort is unchecked against measurements", "r²SCAN": -0.26, "HSE06": -0.28, "PBEsol": -0.24}], "agreement": {"margin": 0.1, "all methods": {"on_each_member's_sign": {"agree": 2, "disagree": 0}, "on_each_pair's_order": {"agree": 1, "disagree": 0}}, "HSE06 against r²SCAN": {"on_each_member's_sign": {"agree": 2, "disagree": 0}, "on_each_pair's_order": {"agree": 1, "disagree": 0}, "mean_difference": -0.01, "mean_absolute_difference_as_percent_of_the_mean_size": 5.1, "mean_absolute_difference_in_changes_between_members_as_percent_of_their_mean_size": 5.1}, "PBEsol against r²SCAN": {"on_each_member's_sign": {"agree": 2, "disagree": 0}, "on_each_pair's_order": {"agree": 1, "disagree": 0}, "mean_difference": 0.0, "mean_absolute_difference_as_percent_of_the_mean_size": 10.3, "mean_absolute_difference_in_changes_between_members_as_percent_of_their_mean_size": 10.3}}}]}